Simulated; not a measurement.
{"formula": "Ca2InSbO6", "space_group": "C2/m", "property": "band gap under pressure", "method": {"name": "r²SCAN, from cells of slightly less and more volume with the shape and atoms relaxed, at 0 K", "program": "dft", "known_error": "In our tests of r²SCAN on nine mostly stiff crystals without moments, the gap's dE/d ln V was on average 1.0 eV from the measured one and its dE/dP 7 meV per GPa, though a soft crystal's error per GPa can be many times that."}, "notes": ["The slopes leave out spin–orbit coupling, which can change them.", "The remaining notes are on the crystal's structure and ground state.", "The gap in r²SCAN is typically 20 to 30% too narrow, by our tests."], "values": {"gap_slope_with_pressure_meV_per_GPa": 64.1, "gap_slope_with_log_volume_eV": -10.1, "least_direct_gap_slope_with_log_volume_eV": -8.76, "hydrostatic_bulk_modulus_GPa": 158}, "structure": {"cell": {"a": 9.688, "b": 5.649, "c": 5.622, "beta": 124.76}, "sites": [["Ca", "4i", 0.2483, 0, 0.7257], ["In", "2a", 0, 0, 0], ["Sb", "2d", 0, 0.5, 0.5], ["O", "4i", 0.2635, 0, 0.1516], ["O", "8j", 0.0636, 0.257, 0.3256]], "relaxed_in": "r²SCAN", "starting_structure": "a calculated one from the Alexandria database"}, "ground_state": {"method": "r²SCAN", "program": "dft", "energy_above_hull_meV_per_atom": 32, "band_gap_eV": 2.93, "band_gap_with_spin_orbit_eV": 2.94, "magnetic_order": "none"}, "notes_on_the_results": {"notes": ["With 2% less and more volume (steps of 0.02 in ln V), and the shape and atoms relaxed, the pressure changes by +3.30 and −3.01 GPa, which is a bulk modulus of 158 GPa. Each 1% of volume changes a by 0.35%, b by 0.37% and c by 0.24%, and the angles too.", "The r²SCAN gap changes by +204 meV when squeezed and by −200 meV when stretched, so dE/d ln V is −10.10 eV and dE/dP is 64.1 meV per GPa.", "The least direct gap changes by +177 meV when squeezed and by −174 meV when stretched, so its dE/d ln V is −8.76 eV and its dE/dP is 55.6 meV per GPa.", "The remaining notes are on the crystal's structure and ground state.", "The crystal lies 32 meV per atom above another structure of this formula, one from OQMD in space group P2_1/c."]}, "run_times": {"this_property": ["r²SCAN relaxation in a fixed cell, 7 runs (10 atoms, 300 k-points): from 7 s to 12 s (both of those: 4 steps) on 16 vCPUs (AMD EPYC), summing to 63 s.", "r²SCAN single point with band energies, 3 runs (10 atoms, 4×4×4 k-mesh, bands at 73 k-points): 11 s each on 4 vCPUs (AMD EPYC), summing to 33 s.", "Together these used 19 vCPU-minutes."]}}